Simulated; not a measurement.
{"material": "amorphous C₇₂H₂₈ at 2.044 g/cm³", "nominal_atomic_percent": {"C": 72.0, "H": 28.0}, "how_its_cells_were_made": "Learned potentials (NEPs) cooled 6 melts of about 121 atoms (starting temperature 4000 K) at 35 to 560 K/ps, at the stated density. Of several coolings of each, the amorphous one of lowest energy was annealed by the learned potential PET-MAD. The amorphous ones were 5 from NEP89. VASP, in r²SCAN+rVV10 without spin, then relaxed each glass's atoms at 0 K. Springs hindered gas molecules from forming while it was hot. The density is an input. So fast a quench leaves far more dangling bonds than a real film has, and the composition may really crystallise or unmix.", "remarks": ["Some of these results are doubtful; see the notes after them."], "cell": "Number 1 of 5. One cell's values scatter about the glass's.", "atoms_in_the_cell": {"C": 88, "H": 34}, "structure": {"method": "A learned potential's quench, last relaxed in r²SCAN+rVV10 by our DFT code.", "cubic_cell_side_angstrom": 9.606, "positions_angstrom": {"C": [[4.12, 6.57, 0.32], [6.08, 7.95, 8.31], [5.25, 3.04, 1.21], [6.41, 5.71, 7.19], [5.55, 9.16, 7.95], [0.99, 0.41, 8.26], [7.93, 9.2, 9.41], [9.37, 6.84, 9.39], [3.43, 7.32, 4.65], [8.04, 6.81, 8.96], [5.24, 1.64, 1.3], [9.38, 0.84, 1.36], [2.53, 2.88, 0.33], [9.17, 3.22, 1.61], [6.67, 3.97, 4.58], [0.71, 5.09, 3.32], [1.36, 8.48, 4.66], [2.05, 5.99, 9.17], [6.45, 1.94, 3.31], [4.85, 8.54, 3.2], [2.88, 5.91, 8.06], [2.12, 0.65, 8.97], [2.99, 0.16, 5.55], [1.7, 7.85, 1.13], [4.58, 2.82, 5.28], [2.77, 3.8, 3.7], [6.3, 0.75, 8.01], [0.59, 3.79, 7.32], [0.65, 5.7, 8.93], [2.69, 8.43, 5.06], [8.29, 8.8, 4.56], [4.82, 5.25, 0.66], [9.13, 9.15, 0.57], [4.87, 7.52, 4.37], [3.36, 9.54, 8.73], [1.16, 1.46, 1.73], [9.23, 8.58, 6.86], [9.03, 5.37, 2.79], [0.66, 5.28, 7.41], [6.01, 5.23, 1.6], [3.6, 3.26, 9.0], [6.43, 3.32, 3.28], [6.96, 9.42, 4.15], [1.41, 3.81, 3.14], [0.75, 2.85, 2.33], [5.92, 3.86, 2.15], [9.17, 0.44, 4.69], [7.25, 3.23, 8.71], [2.09, 5.48, 6.98], [8.4, 1.63, 4.81], [2.74, 6.22, 4.12], [7.22, 1.26, 4.23], [6.38, 3.12, 7.62], [1.93, 0.99, 5.29], [3.39, 4.99, 3.94], [2.6, 6.57, 0.76], [4.74, 1.8, 6.29], [0.29, 7.93, 0.52], [7.36, 8.0, 8.92], [7.97, 4.06, 5.17], [8.9, 7.59, 3.86], [4.18, 9.47, 7.64], [5.91, 1.06, 2.36], [4.03, 0.6, 6.39], [2.01, 1.67, 0.47], [5.43, 6.7, 7.86], [8.7, 2.12, 0.85], [0.89, 0.22, 4.78], [4.56, 3.94, 0.3], [8.23, 8.37, 6.05], [7.79, 2.09, 9.38], [4.18, 6.45, 8.4], [7.39, 5.64, 8.35], [7.44, 4.89, 0.98], [7.36, 0.81, 8.93], [5.78, 4.31, 6.91], [0.76, 8.85, 7.46], [0.08, 2.9, 6.43], [6.17, 9.22, 2.83], [8.52, 4.5, 1.79], [0.66, 7.41, 4.16], [8.76, 2.94, 5.34], [7.44, 4.55, 9.18], [5.62, 3.84, 5.47], [1.34, 6.21, 3.92], [8.33, 6.59, 3.14], [5.83, 1.9, 7.29], [3.73, 2.65, 4.0]], "H": [[4.37, 8.06, 2.35], [9.54, 5.84, 6.82], [1.56, 8.12, 7.41], [1.6, 7.86, 2.21], [3.23, 1.7, 3.98], [0.35, 4.82, 9.52], [3.24, 3.84, 8.15], [6.74, 8.66, 2.08], [4.36, 2.62, 3.13], [4.73, 1.06, 0.55], [1.12, 3.32, 8.13], [5.35, 7.93, 5.26], [7.33, 6.72, 2.78], [5.97, 6.04, 2.31], [4.76, 4.38, 7.28], [4.18, 9.34, 3.5], [2.51, 5.89, 1.62], [5.4, 6.6, 4.12], [8.9, 0.64, 2.33], [6.25, 9.27, 4.96], [1.9, 2.02, 5.59], [2.43, 5.16, 6.01], [4.06, 2.37, 8.59], [0.16, 1.08, 8.41], [4.74, 7.37, 0.71], [8.22, 4.9, 5.8], [3.83, 9.12, 0.01], [0.3, 1.88, 6.71], [4.42, 4.96, 4.22], [2.29, 3.65, 1.04], [6.83, 6.12, 6.27], [2.22, 8.76, 0.89], [1.7, 0.83, 2.45], [7.3, 7.92, 6.36]]}}, "density": {"method": "It's an input.", "g_per_cm3": 2.04}, "pressure": {"method": "The static pressure at that density, in r²SCAN+rVV10 by our DFT code.", "known_error": "It was within 1.5 GPa of VASP's in 19 films. It depends on the quench, and isn't a prediction of a deposited film's stress.", "gpa": 5.2}, "thermal_conductivity": {"method": "Calculated by the harmonic theory of Allen and Feldman, in r²SCAN+rVV10 without spin, by our plane-wave PAW DFT code. That relaxed the cell's atoms again at its volume, to 0.003 eV/Å, and found its force constants by perturbation theory, at 500 eV and the k-point (¼, ¼, ¼). They were interpolated to 4×4×4 wavevectors. The long-ranged forces of the Born charges are left out in this cell, where the filled and empty levels at that k-point, which may be a defect's, lie within 0.5 eV, and the levels there are smeared by 0.05 eV. A mode's diffusivity sums its couplings to the others by the heat flux, and we gave that sum's delta function a Gaussian's standard deviation of 2.7 meV, which is four spacings of the lower half of the modes. The modes have Bose–Einstein statistics, and the structure is frozen at every temperature. Anharmonicity, the long free paths of sound waves, any electrons' heat and a film's interfaces are left out.", "known_error": "It failed its check, and can read far too low. For 17 films of silicon nitride, silicon and carbon at room temperature, it gave a median 0.7 of the measured value, and 0.4 to 1.0 for eight in ten. It told them apart no better than one constant does. Hydrogenated silicon came out at a third of the measured value, and a bulk diamond-like carbon at under a tenth. Three carbon films read 0.8 to 1.5 at room temperature, and 0.4 to 0.9 at 100 K.", "cautions": ["Some of these results are doubtful; see the notes after them."], "at_300_k_w_per_m_k": 1.36, "along_x_y_and_z_at_300_k_w_per_m_k": [1.48, 1.68, 0.907], "by_temperature_w_per_m_k": {"100 K": 0.405, "150 K": 0.677, "200 K": 0.934, "250 K": 1.16, "300 K": 1.36, "400 K": 1.65, "500 K": 1.85, "600 K": 1.99}, "notes_on_the_results": {"cautions": ["In this cell, halving or doubling the Gaussian changes the value at 100 K by 12%."]}}, "notes_on_the_results": {"remarks": ["1 of the 6 melts ended with crystallites or stacked layers, and is left out.", "The cells together hold free molecules, which a real film might lose: 1 C3H6."]}, "run_times": ["r²SCAN+rVV10 relaxation, perturbation theory and Allen–Feldman sums in our DFT code (122 atoms): 449 s on 16 vCPUs (AMD EPYC)."]}